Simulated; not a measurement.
{"formula": "AcCoSeO6", "space_group": "P312", "property": "effective masses", "method": {"name": "r²SCAN+U without spin–orbit coupling or phonons, as the bare bands' conductivity masses, averaged over each edge's carriers at 300 K", "program": "The DFT code and BoltzTraP2 26.3.1", "known_error": "We have no test on bands as narrow as its holes', whose masses depend strongly on the functional and the U, and whose real carriers often hop as small polarons."}, "notes": ["A carrier's mass is the harmonic mean over directions.", "The distance to the next band is the least at one k-point, among the states within 0.1 eV of the edge.", "Spin–orbit coupling on its heavy atoms can change the masses markedly.", "Coordinates of k are in the reciprocal axes of the conventional cell.", "The remaining notes are on the crystal's structure and ground state.", "In a compound of low-spin Fe, Co or Ni without moments, the gap in r²SCAN+U can be too wide as well as too narrow."], "caution": "Some of these results are doubtful; see the notes after them.", "values": {"electron_mass_mₑ": 1.9, "electron_masses_by_direction_mₑ": {"in the ab plane": 1.6, "along c": 2.9}, "electron_density_of_states_mass_mₑ": 3.0, "effective_density_of_conduction_states_at_300_K_per_cm3": 1.3e+20, "conduction_bottom_at": "near k = (0.67, −0.33, 0.06)", "distance_to_the_next_conduction_band_eV": 0.42, "hole_mass_mₑ": 3.7, "hole_masses_by_direction_mₑ": {"in the ab plane": 3.5, "along c": 4.4}, "hole_density_of_states_mass_mₑ": 5.2, "effective_density_of_valence_states_at_300_K_per_cm3": 2.9e+20, "valence_top_at": "near k = (0.67, −0.33, 0.06)", "distance_to_the_next_valence_band_eV": 0.23}, "structure": {"cell": {"a": 4.928, "c": 5.4}, "sites": [["Co", "1a", 0, 0, 0], ["Ac", "1d", "1/3", "2/3", 0.5], ["Se", "1e", "2/3", "1/3", 0], ["O", "6l", 0.3479, 0.0538, 0.8088]], "relaxed_in": "r²SCAN+U (U = 2.3 eV on Co)", "starting_structure": "a calculated one from the Alexandria database"}, "ground_state": {"method": "r²SCAN+U", "program": "dft", "energy_above_hull_meV_per_atom": 46, "magnetic_order": "none"}, "notes_on_the_results": {"notes": ["HSE06 puts the conduction bottom at Γ, so the electrons' masses may differ from these.", "HSE06 puts the valence top at K, so the holes' masses may differ from these."]}, "run_times": {"this_property": ["r²SCAN+U single point with band energies, 4 runs (9 atoms, 448 k-points): from 28 s (bands at 1 k-point) to 90 s (bands at 167 k-points) on 4 vCPUs (Intel Xeon), summing to 3.8 min.", "r²SCAN+U single point with band energies, 2 runs (9 atoms, 448 k-points, bands at 320 k-points): 24 to 29 s each on 16 vCPUs (Intel Xeon).", "BoltzTraP2, band interpolation and Boltzmann transport (9 atoms, 5 bands, 254 irreducible k-points): 8 s on 4 vCPUs (AMD EPYC).", "Together these used 30 vCPU-minutes."]}}